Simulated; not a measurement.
{"formula": "CsZn5Cl11", "space_group": "C2/m", "property": "relaxed structure and formation energy", "method": {"name": "r²SCAN+rVV10", "program": "dft"}, "notes": ["The hull is built from a list of measured and predicted phases of these elements, in the same method. Most of those were relaxed by a learned potential and then loosely by DFT, which in a few left the potential's cell as it was.", "A label such as Zn1 counts that element's sites, in the structure's order.", "The formation energy is relative to bcc Cs, hcp Zn and Cl₂ molecules.", "Our list of phases has no other structure of this formula, so none was compared.", "The gap of a halide in r²SCAN+rVV10 is typically 25 to 35% too narrow, by our tests."], "values": {"formation_energy_eV_per_atom": -1.492, "energy_above_hull_meV_per_atom": 63, "cohesive_energy_eV_per_atom": 2.88, "band_gap_eV": 4.4, "gap_is_direct": false, "least_direct_gap_eV": 4.5, "density_g_per_cm3": 3.36, "volume_Å3_per_atom": 24.7, "magnetic_order": "none", "dimensions_of_bonding": 3, "is_polar": false, "nearest_neighbours_Å": {"Zn–Cl": 2.23, "Cs–Cl": 3.59}, "neighbours": {"Cs": "12 Cl (10 at 3.59 to 3.69 and 2 at 4.16 Å) [distorted CsCl₁₂ icosahedron]", "Zn1": "6 Cl (4 at 2.42 and 2 at 2.63 Å) [ZnCl₆ octahedron, angles 86 to 94°]", "Zn2": "5 Cl at 2.23 to 2.75 Å", "Cl1": "4 Zn at 2.75 Å and 2 Cs at 3.69 Å", "Cl2": "3 Zn (2 at 2.39 and 1 at 2.63 Å) and 1 Cs at 4.16 Å", "Cl3 and Cl4": "2 Zn at 2.23 to 2.50 Å (91 to 93° apart) and 1 Cs at 3.59 to 3.61 Å"}, "shortest_distances_of_other_pairs_Å": {"Zn–Zn": 3.34}, "lowest_mixture_of_other_formulas": [{"formula": "ZnCl2", "space_group": "P4_2/nmc", "share_of_atoms": 0.529, "formation_energy_eV_per_atom": -1.424, "structure_is_from": "the Materials Project"}, {"formula": "CsZn2Cl5", "space_group": "P31m", "share_of_atoms": 0.471, "formation_energy_eV_per_atom": -1.703, "structure_is_from": "our own calculations"}], "energy_above_that_mixture_meV_per_atom": 63}, "structure": {"cell": {"a": 9.888, "b": 13.13, "c": 7.382, "beta": 118.8}, "sites": [["Cs", "2a", 0, 0, 0], ["Zn", "2b", 0, 0.5, 0], ["Zn", "8j", 0.2328, 0.1418, 0.6203], ["Cl", "2c", 0, 0, 0.5], ["Cl", "4i", 0.3742, 0, 0.5945], ["Cl", "8j", 0.0768, 0.22, 0.3229], ["Cl", "8j", 0.1907, 0.3738, 0.04]], "relaxed_in": "r²SCAN+rVV10", "before_relaxation": {"source": "a guess, made by putting other elements into another crystal's structure, and relaxing or resizing it with learned potentials", "space_group": "C2/m", "cell": {"a": 10.736, "b": 14.243, "c": 7.078, "beta": 122.43}, "sites": [["Cs", "2a", 0, 0, 0], ["Zn", "2b", 0, 0.5, 0], ["Zn", "8j", 0.2262, 0.1344, 0.6054], ["Cl", "2c", 0, 0, 0.5], ["Cl", "4i", 0.3478, 0, 0.56], ["Cl", "8j", 0.0795, 0.2131, 0.302], ["Cl", "8j", 0.1774, 0.3837, 0.0333]]}}, "notes_on_the_results": {"notes": ["DFT reaches this structure both by itself and after a learned potential has taken the relaxation's first steps. No distortion of lower symmetry was looked for, except any that an order of spins or orbitals brings, so the crystal may be unstable against one.", "Through its 6 Cl, Zn1 shares edges with 4 Zn. Through its 5 Cl, Zn2 shares edges with 3 Zn, and corners with 2 Zn (Zn–Cl–Zn 95 to 180°). That count leaves out Cs.", "The crystal's strongest bonds, judged by their lengths, formed layers before its relaxation, and now form a three-dimensional network. A bond that joins them, Zn–Cl, has shortened from 2.83 to 2.50 Å.", "No moments survive from a start with parallel spins.", "The band gap is indirect, from the zone-boundary point k = (1, 0, −0.5) to Γ. The least direct gap lies at Γ. Here k is in the reciprocal axes of the conventional cell."], "on_the_method": {"known_error": "On compounds with a large volume per atom in our tests, it missed measured formation enthalpies by 0.06 eV per atom and volumes by 1.7% on average. Its competing phases and elements may have used any of our builds. Put on one zero, their energies agreed within 0.13 meV per atom in nine of ten, but about one magnetic run in fifty ended in another state."}}, "run_times": {"relaxation_and_ground_state": ["The learned potential PET-MAD, first guess at the structure, which DFT may not use (17 atoms): 17 s on 4 vCPUs (AMD EPYC).", "r²SCAN+rVV10 single point, 3 runs (17 atoms): from 5 s (3×3×3 k-mesh, spin-polarised) to 6 s (100 k-points) on 16 vCPUs (AMD EPYC), summing to 16 s.", "r²SCAN+rVV10 relaxation, 3 runs (17 atoms): from 5 s (16 k-points, 2 steps) to 7 s (3×3×3 k-mesh, 7 steps) on 16 vCPUs (AMD EPYC), summing to 18 s.", "r²SCAN+rVV10 single point with band energies, 2 runs (17 atoms, 3×3×3 k-mesh): 4 s (bands at 20 k-points) and 7 s (bands at 78 k-points) on 16 vCPUs (AMD EPYC).", "Together these used 13 vCPU-minutes."]}}